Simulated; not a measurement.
{"formula": "CrVMoO6", "space_group": "P4_2nm", "property": "refractive index and optical absorption", "method": {"name": "r²SCAN+U by independent particles, moved to HSE06's gap, without excitons, local fields, phonons or spin–orbit coupling", "program": "dft", "known_error": "We have no test on magnets, and in our tests on 54 other crystals with direct gaps over 1.2 eV, it missed the refractive index measured below the gap by 3% on average."}, "notes": ["In a magnet one shift for all transitions is crude, and those within an ion's own shell, which colour many such crystals, are missing.", "The onsets share the error of HSE06's gap. In our tests on 44 magnetic insulators of 3d metals, HSE06 missed the measured gap, mostly an edge of absorption, by 0.7 eV on average, and was usually too wide.", "Coordinates of k are in the reciprocal axes of the conventional cell.", "The remaining notes are on the crystal's structure and ground state.", "The gap in r²SCAN+U may be too narrow, but a U on Mo or W can also open a gap in a crystal that is really a metal.", "r²SCAN+U can choose the wrong magnetic order, or give one to a crystal that really has none."], "caution": "Some of these results are doubtful; see the notes after them.", "values": {"refractive_index_at_long_wavelengths": 2.93, "electronic_permittivity": 8.58, "refractive_index_at_589_nm": 3.76, "refractive_index_at_589_nm_by_polarisation": {"across c": 4.03, "along c": 3.15}, "birefringence_at_long_wavelengths": 0.016, "birefringence_at_589_nm": 0.883, "abbe_number": null, "onset_of_direct_absorption_at_1_per_μm_eV": 1.19, "onset_above_band_gap_eV": 0.08, "onset_of_direct_absorption_at_10_per_μm_eV": 1.82, "direct_absorption_at_589_nm_per_μm": 26, "efficiency_of_an_ideal_solar_cell_0.5_μm_thick_by_direct_absorption_percent": 29.9}, "structure": {"cell": {"a": 4.512, "c": 9.121}, "sites": [["Cr", "2a", 0, 0, 0], ["V", "2a", 0, 0, 0.3356], ["Mo", "2a", 0, 0, 0.665], ["O", "4c", 0.1946, 0.1946, 0.498], ["O", "4c", 0.1992, 0.1992, 0.1681], ["O", "4c", 0.2032, 0.2032, 0.8344]], "relaxed_in": "r²SCAN+U (U = 1 eV on Cr, 1 eV on V and 2.7 eV on Mo)", "starting_structure": "a calculated one from the Alexandria database"}, "ground_state": {"method": "r²SCAN+U", "program": "dft", "energy_above_hull_meV_per_atom": 0, "magnetic_order": "ferromagnetic"}, "notes_on_the_results": {"notes": ["Every transition is moved up by 0.48 eV, which makes the least direct gap 1.12 eV, as in HSE06. That is also its band gap, to within 0.02 eV.", "The transition across r²SCAN+U's least direct gap, at a point near k = (0.24, 0.24, 0), is forbidden or nearly so: its Kane energy 2|p|²/m is under 0.01 eV. No transition at that point up to 3.0 eV higher has a mean Kane energy of 1 eV.", "Some polarisation reaches 1 per μm at 1.15 eV, and at 1.35 eV all of them do, a spread of 0.20 eV. By axis, it is first reached at 1.35 eV across c and 1.15 eV along c.", "Up to 8 eV, the mean ε₂, smoothed by 0.1 eV, has peaks of 8.6 at 2.2 eV and 8.1 at 4.4 eV.", "Light of 589 nm lies above the direct gap, so the index there is the real part of a complex one, which we haven't tested and which can change fast with the wavelength. The mean index doesn't rise from 656 nm to 486, where it is 3.50 and 2.55, so it has no Abbe number.", "Sunlight (AM1.5G) offers 44.1 mA/cm² above the band gap of 1.11 eV, of which a film 500 nm thick on a mirror, with no reflection at its front, absorbs 40.0. With only the radiative loss of a perfect absorber with that gap, a film's efficiency would be 29.9%.", "HSE06 can hold up moments and open a false gap in a compound of a 4d or 5d metal that is really a metal, as many ruthenates and molybdates are.", "The remaining notes are on the crystal's structure and ground state.", "The gap depends on the magnetic order: on the k-points of the final runs in r²SCAN+U, an order with opposed spins at +17.4 meV per Cr or V or Mo atom has a gap about 0.3 eV wider than the given order's."]}, "run_times": {"this_property": ["HSE06 single point with band energies (18 atoms, 75 k-points, bands at 7 k-points, spin-polarised): 89 s on 16 vCPUs (AMD EPYC).", "r²SCAN+U single point with independent-particle optics (18 atoms, 192 k-points, 48-point k-mesh for the optics, 157 bands, k·p interpolation between the k-points, spin-polarised): 3.3 min on 4 vCPUs (AMD EPYC).", "r²SCAN+U single point with independent-particle optics (18 atoms, 192 k-points, 1 k-point for the optics, 53 empty bands, spin-polarised): 2.3 min on 4 vCPUs (AMD EPYC).", "Together these used 46 vCPU-minutes."]}}